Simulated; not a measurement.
{"material": "amorphous Sc₄₀Hf₃₁Al₂₉ oxide", "family": "amorphous high-κ oxides", "design": {"base": "Hf", "second": "Al", "second_percent": 29, "third": "Sc", "third_percent": 40, "fourth": null, "fourth_percent": 0, "nitrogen": 0}, "nominal_atomic_percent": {"Al": 10.92, "Hf": 11.68, "O": 62.34, "Sc": 15.07}, "method": "One cell of this glass, which learned potentials quenched from the melt and DFT then relaxed. One cell's values scatter about the glass's. Springs kept the hot anions from pairing. So fast a quench leaves more disorder than a real glass has, and the composition may really crystallise or unmix. VASP then calculated the cells in r²SCAN+rVV10 at one k-point, without spin. A cell counts as relaxed if no force is over 0.15 eV/Å. A learned potential proposes how the ions follow a strain or a field, and directions in which it slides are pinned. That can leave one cell's modulus a fifth too high. The moduli are Voigt's averages, an upper bound. Neighbours are counted within 1.32 times the cation's usual distance to its three nearest anions, and their means are over the cations. The mean bond length averages each kind of bond's median. The formation energy is from the elements' crystals and molecules, whose runs had their own cutoff and k-meshes, with no correction. The electrons' responses are plain r²SCAN's. The spectrum is of independent electrons on a finer mesh, with the empty bands raised by HSE06's shift. Tauc's line is fitted where α is 30,000 to 200,000 per cm, and no gap is given where it ends well below the cells' lowest transitions. The index is at 633 nm, from ε∞ in a finite field, with that spectrum's dispersion.", "check_against_measurements": {"summary": "Against measurements on dense films and bulk glasses of oxides and oxynitrides, this method's mean error, and its root-mean-square error in a change, were: density 1% low and 5% (45 cases); Young's modulus 18% low and 21% (29 cases); index 1% high and 3% (34 cases); dielectric constant κ 3% low and 37% (76 cases); Tauc gap 13% low and 23% (31 cases, and 1 with no value). Over amorphous materials of all sorts, they were 1% high and 2% for 50 bond lengths, and 1% high and 13% for 53 coordination numbers. No formation energy or thermal conductivity was compared.", "properties": {"density": {"bar": "met", "least_change_taken_as_resolved": "12%"}, "Young's modulus": {"bar": "missed, with an error in a change of 21% (23% among films), against a bar of 11% and 64% for predicting no change", "least_change_taken_as_resolved": "26%"}, "refractive index": {"bar": "missed, with an error in a change of 4.1% among films, against a bar of 3.5% and 19% for predicting no change", "least_change_taken_as_resolved": "7%"}, "dielectric constant κ": {"bar": "missed, with an error in a change of 37% (45% among films), against a bar of 15% and 90% for predicting no change", "least_change_taken_as_resolved": "57%"}, "Tauc gap": {"bar": "missed, with an error in a change of 23%, against a bar of 9% and 39% for predicting no change", "least_change_taken_as_resolved": "26%"}, "mean bond length": {"bar": "missed, with an error in a change of 2.7% among films, against a bar of 2% and 22% for predicting no change", "least_change_taken_as_resolved": "4%"}, "mean coordination number": {"bar": "missed, with an error in a change of 13% (15% among films), against a bar of 10% and 69% for predicting no change", "least_change_taken_as_resolved": "17%"}}}, "atoms_in_the_cell": {"Al": 11, "Hf": 12, "O": 63, "Sc": 15}, "density_g_per_cm3": 5.817, "youngs_modulus_gpa": 146.906, "mean_coordination": 5.632, "mean_bond_length_angstrom": 2.032, "formation_energy_ev_per_atom": -3.629, "static_dielectric_constant": 18.044, "refractive_index": 1.997, "tauc_gap_ev": 5.689, "bulk_modulus_gpa": 136.556, "shear_modulus_gpa": 55.617, "electronic_dielectric_constant": 3.882, "hse06_gap_between_levels_at_gamma_ev": 5.356, "failures": [], "structure_from_the_learned_potential": {"cubic_cell_side_angstrom": 10.565, "positions_angstrom": {"Al": [[8.289, 6.257, 7.065], [5.26, 5.273, 7.015], [8.103, 8.051, 10.107], [9.727, 2.498, 10.304], [3.948, 7.815, 0.587], [5.777, 10.13, 5.607], [3.919, 9.452, 2.801], [6.293, 3.324, 5.08], [4.633, 7.389, 4.986], [8.016, 4.091, 2.678], [8.987, 1.248, 2.478]], "Hf": [[7.932, 5.111, 10.098], [2.098, 9.357, 8.931], [9.897, 9.167, 4.028], [0.816, 4.145, 1.931], [5.167, 5.213, 2.662], [8.818, 9.764, 7.845], [6.845, 8.713, 2.875], [8.351, 1.17, 5.412], [0.099, 9.841, 0.703], [10.072, 4.052, 5.12], [2.926, 4.324, 4.895], [4.03, 4.966, 10.153]], "O": [[6.039, 4.292, 9.696], [9.153, 7.775, 7.463], [2.106, 8.348, 7.168], [0.673, 7.844, 4.707], [8.176, 10.421, 3.342], [4.87, 6.294, 1.0], [9.54, 2.145, 3.978], [1.304, 5.191, 5.784], [2.942, 3.18, 6.518], [2.612, 0.549, 7.912], [7.447, 5.312, 1.554], [3.186, 5.635, 3.231], [6.471, 1.594, 4.688], [9.849, 10.35, 5.761], [0.886, 8.325, 10.104], [8.491, 1.271, 7.506], [8.413, 4.832, 8.132], [9.307, 6.659, 10.504], [4.169, 8.894, 9.555], [4.999, 8.574, 6.274], [9.55, 1.086, 0.773], [0.85, 5.721, 8.322], [7.398, 9.967, 6.128], [1.353, 3.446, 3.876], [3.299, 3.275, 9.042], [5.142, 8.965, 1.471], [2.762, 8.484, 1.789], [5.691, 7.135, 3.602], [9.425, 5.782, 5.836], [0.226, 10.122, 8.179], [8.445, 7.783, 3.743], [7.684, 2.492, 2.07], [9.128, 9.48, 9.921], [0.745, 6.16, 1.822], [4.245, 5.786, 5.648], [1.752, 0.47, 5.245], [5.74, 0.903, 1.23], [0.121, 0.123, 2.786], [9.586, 4.747, 3.164], [6.907, 9.255, 8.953], [8.08, 3.248, 5.814], [4.53, 0.572, 6.218], [6.78, 4.502, 3.865], [4.605, 3.358, 4.098], [1.805, 0.132, 10.547], [8.086, 2.86, 9.806], [3.38, 0.597, 2.9], [3.336, 8.441, 4.279], [0.167, 2.866, 6.585], [7.736, 8.211, 1.245], [6.571, 6.429, 6.774], [2.097, 4.385, 0.368], [4.49, 5.981, 8.386], [10.439, 8.398, 2.151], [5.704, 3.564, 6.797], [9.848, 4.06, 0.588], [0.56, 2.489, 9.207], [1.351, 2.24, 1.596], [2.891, 6.709, 10.212], [5.559, 1.437, 9.154], [7.012, 6.815, 9.434], [4.837, 3.633, 1.375], [5.449, 9.95, 3.836]], "Sc": [[4.165, 1.941, 7.635], [1.565, 1.34, 3.425], [9.226, 6.736, 2.051], [5.166, 1.537, 3.028], [5.602, 10.248, 10.204], [0.552, 6.928, 6.624], [0.756, 0.974, 6.921], [6.275, 2.583, 0.271], [2.162, 2.151, 10.359], [3.023, 9.731, 5.984], [5.629, 7.739, 8.212], [1.833, 7.313, 3.087], [1.466, 3.919, 7.8], [0.937, 6.317, 10.234], [7.524, 3.029, 7.862]]}}, "structure_relaxed_by_dft": {"cubic_cell_side_angstrom": 10.556, "positions_angstrom": {"Al": [[8.284, 6.261, 7.039], [5.252, 5.267, 7.007], [8.094, 8.053, 10.086], [9.724, 2.502, 10.294], [3.937, 7.81, 0.587], [5.792, 10.152, 5.591], [3.907, 9.438, 2.799], [6.277, 3.306, 5.076], [4.642, 7.386, 4.985], [7.998, 4.091, 2.681], [8.986, 1.246, 2.474]], "Hf": [[7.931, 5.107, 10.084], [2.095, 9.335, 8.926], [9.882, 9.158, 4.032], [0.816, 4.145, 1.935], [5.161, 5.221, 2.652], [8.811, 9.765, 7.838], [6.841, 8.719, 2.87], [8.365, 1.178, 5.412], [0.106, 9.834, 0.708], [10.072, 4.05, 5.113], [2.927, 4.313, 4.896], [4.023, 4.965, 10.14]], "O": [[6.038, 4.277, 9.666], [9.149, 7.77, 7.455], [2.117, 8.325, 7.163], [0.673, 7.841, 4.708], [8.171, 10.412, 3.338], [4.865, 6.296, 0.991], [9.554, 2.138, 3.971], [1.304, 5.18, 5.792], [2.917, 3.153, 6.515], [2.632, 0.515, 7.889], [7.43, 5.307, 1.549], [3.173, 5.617, 3.22], [6.469, 1.571, 4.707], [9.856, 10.348, 5.765], [0.877, 8.32, 10.109], [8.469, 1.272, 7.507], [8.409, 4.841, 8.112], [9.294, 6.664, 10.495], [4.173, 8.877, 9.552], [5.01, 8.584, 6.26], [9.549, 1.089, 0.77], [0.841, 5.714, 8.324], [7.409, 9.954, 6.112], [1.349, 3.448, 3.881], [3.29, 3.275, 9.033], [5.129, 8.954, 1.474], [2.745, 8.484, 1.781], [5.687, 7.128, 3.593], [9.423, 5.784, 5.82], [0.238, 10.11, 8.174], [8.428, 7.773, 3.741], [7.69, 2.493, 2.068], [9.125, 9.481, 9.915], [0.73, 6.158, 1.823], [4.238, 5.782, 5.639], [1.763, 0.461, 5.236], [5.758, 0.89, 1.247], [0.119, 0.12, 2.789], [9.572, 4.735, 3.159], [6.91, 9.243, 8.935], [8.069, 3.256, 5.797], [4.532, 0.59, 6.197], [6.754, 4.487, 3.859], [4.593, 3.329, 4.112], [1.803, 0.141, 10.527], [8.084, 2.873, 9.796], [3.37, 0.591, 2.883], [3.339, 8.424, 4.271], [0.142, 2.851, 6.581], [7.719, 8.209, 1.232], [6.562, 6.422, 6.761], [2.109, 4.376, 0.383], [4.479, 5.978, 8.374], [10.423, 8.392, 2.16], [5.692, 3.561, 6.787], [9.854, 4.077, 0.566], [0.571, 2.487, 9.201], [1.318, 2.234, 1.599], [2.879, 6.708, 10.204], [5.528, 1.424, 9.173], [7.002, 6.808, 9.423], [4.833, 3.632, 1.364], [5.439, 9.947, 3.828]], "Sc": [[4.164, 1.938, 7.629], [1.554, 1.341, 3.432], [9.207, 6.734, 2.05], [5.156, 1.519, 3.04], [5.609, 10.227, 10.213], [0.56, 6.922, 6.628], [0.779, 0.972, 6.921], [6.27, 2.573, 0.271], [2.173, 2.159, 10.37], [3.035, 9.722, 5.987], [5.621, 7.735, 8.207], [1.823, 7.306, 3.087], [1.452, 3.915, 7.795], [0.918, 6.316, 10.235], [7.519, 3.044, 7.85]]}}, "run_times": ["melt and quench on the learned potential PET-MAD-S 1.6 (with VASP's single points, to correct its pressure), 6 runs (98 to 101 atoms): 7,280 to 10,191 s each on 4 vCPUs (AMD EPYC).", "r²SCAN+rVV10 relaxation in VASP, 6 runs (98 to 101 atoms): 362 to 2,860 s each on 16 vCPUs (AMD EPYC, Intel Xeon).", "r²SCAN response to a field in VASP, 4 runs (98 to 101 atoms): 770 to 2,169 s each on 16 vCPUs (AMD EPYC, Intel Xeon).", "r²SCAN+rVV10 force constants in VASP, 4 runs (98 to 101 atoms): 756 to 1,301 s each on 16 vCPUs (AMD EPYC).", "r²SCAN+rVV10 elastic constants in VASP, 6 runs (98 to 101 atoms): 818 to 2,584 s each on 16 vCPUs (AMD EPYC, Intel Xeon).", "HSE06 levels in VASP, 4 runs (98 to 101 atoms): 169 to 331 s each on 16 vCPUs (AMD EPYC, Intel Xeon).", "r²SCAN optical spectrum in VASP, 4 runs (98 to 101 atoms): 547 to 1,132 s each on 16 vCPUs (AMD EPYC)."]}